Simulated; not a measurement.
{"formula": "MnAu2", "space_group": "I4/mmm", "property": "surface energy and work function", "of": {"face": "(1 0 1)", "terminations": ["Mn, with Au at 1.07 Å beneath it as cut", "Au, with Au at 1.01 Å beneath it as cut"]}, "method": {"name": "r²SCAN on a slab", "program": "dft", "known_error": "In our r²SCAN tests on four faces of Fe and Ni, work functions were 0.25 to 1.0 eV too low, and Fe's mean surface energy matched measurement; other magnets' are untested."}, "notes": ["The slab was started in the crystal's magnetic order, and no other was tried at the face.", "The surface stress is rough: in our test on one face of a metal, it went from 0.8 to 1.9 N/m with the mesh and the thickness.", "The moments are sizes, for each element's outermost atoms, however deep those lie. Each is within a sphere whose radius is about 0.4 of its atom's shortest bond, so a change in that bond at the face changes the value by that alone.", "The cut breaks 31.5 Mn–Au (2.78 to 2.97 Å) and 12.6 Au–Au (2.86 Å) bonds per nm², for the two new faces together.", "The slab's two sides differ, so its energy and stress are their means, and any pair of numbers is in the order of the terminations.", "The slab is bare and stoichiometric. A learned potential (PET-OMat) chose its cut and starting positions, from which r²SCAN relaxed it, with its middle held. A reconstruction may have been missed, and no other thickness was tried.", "The values leave out spin–orbit coupling.", "The remaining notes are on the crystal's structure and ground state.", "r²SCAN can give a metal moments that are too large, or that the real one lacks, and can choose the wrong order.", "r²SCAN's large moments on Mn made several metals' volumes over 5% too large in our tests."], "caution": "The crystal's structure or ground state is in some doubt; see the notes after the results.", "structure": {"cell": {"a": 3.387, "c": 8.754}, "sites": [["Mn", "2a", 0, 0, 0], ["Au", "4e", 0, 0, 0.3396]], "relaxed_in": "r²SCAN", "starting_structure": "a calculated one from the Materials Project", "slab": {"atoms": 12, "thickness_A": 12.6, "surface_cell": {"a": 3.39, "b": 4.99, "gamma": 109.8}}}, "values": {"mean_surface_energy_J_per_m2": 1.35, "work_function_eV": [3.64, 4.67], "mean_tensile_surface_stress_averaged_over_directions_N_per_m": 1.0, "outer_atoms_move_out_from_slab_middle_A": [{"Mn": -0.21}, {"Au": -0.11}], "moment_within_spheres_of_topmost_atoms_μB": [{"Mn": 4.28}, {"Mn": 4.17}], "their_moment_within_spheres_in_the_crystal_μB": [{"Mn": 4.15}, {"Mn": 4.15}]}, "ground_state": {"method": "r²SCAN", "program": "dft", "energy_above_hull_meV_per_atom": 0, "magnetic_order": "ferromagnetic", "kind_of_order_is_decided_in_this_method": false}, "notes_on_the_results": {"notes": ["Another cut of this face gives 1.4 J/m², as the mean of its two sides.", "Another cut of this face gives 1.45 J/m².", "The remaining notes are on the crystal's structure and ground state.", "The magnetic order is undecided, since the lowest states are too close to rank with confidence."]}, "run_times": {"this_property": ["The learned potential PET-OMat, first guess at the structure, which DFT may not use (3 atoms): 7 s on 4 vCPUs (Intel Xeon).", "The learned potential PET-OMat, screening and relaxations of candidate slabs, 3 runs (at most 96 atoms): from 21 s (1 face) to 74 s (12 faces) on 16 vCPUs, summing to 2.0 min.", "r²SCAN relaxation in a fixed cell, 2 runs (spin-polarised, cell with vacuum, 4 steps): 36 s (12 atoms, 121 k-points) and 49 s (15 atoms, 64 k-points) on 4 vCPUs.", "r²SCAN relaxation in a fixed cell, 3 runs (spin-polarised, cell with vacuum, 4 steps): from 37 s (12 atoms, 121 k-points) to 3.1 min (24 atoms, 48 k-points) on 16 vCPUs (AMD EPYC), summing to 4.7 min.", "r²SCAN single point, 5 runs (spin-polarised): from 31 s (3 atoms, 4,032 k-points) to 1.9 min (12 atoms, 256 k-points, cell with vacuum) on 4 vCPUs, summing to 5.3 min.", "r²SCAN single point, 4 runs (spin-polarised): from 32 s (6 atoms, 1,848 k-points) to 2.8 min (24 atoms, 88 k-points, cell with vacuum) on 16 vCPUs (AMD EPYC), summing to 5.0 min.", "Together these used 3.6 vCPU-hours.", "These runs were for 5 cuts of its faces together."]}}